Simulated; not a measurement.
{"material": "amorphous SiO₂/largely crystalline HfO₂ with an oxide layer of 50% C and 50% Dy", "family": "dipole layers between amorphous silica and largely crystalline hafnia", "design": {"dopant": "Dy", "codopant": "C", "share": 50}, "added_cations_1e14_per_cm2": {"C": 3.63, "Dy": 3.63}, "method": "Learned potentials made this structure. NEP89 quenched the two films, and PET-MAD relaxed them, and then, with every mass set to 25 u, melted the middle of the stack at 5000 K, held it at 3200 K for 4.5 ps, cooled it to 1400 K in 9 ps and then to 100 K, and relaxed it. r²SCAN in our DFT code at 500 eV (PAW, Γ point, dipole correction) then relaxed it for up to 12 steps, towards 0.12 eV/Å. Atoms tagged 0 stayed where the potentials put them, and those tagged 2 moved as one body. The undoped stacks' and crystalline oxides' values were calculated beforehand in our DFT code, with the same PAW files. A threshold shift is the vacuum step of a blank, which is the same stack with a layer of HfO₂, less this stack's. The learned potential is poor for open 4f shells, so it melted Y in place of Dy, and only the DFT relaxation tells the two apart. There Dy is trivalent, with its 4f electrons held in the core, so their levels are left out of the gap. In trials with C alone, no chain of bonds joined the silica to the hafnia in 12 of 16 cells. The shift of such a cell is that of two separate faces with the oxide between them, and not of a bonded gate stack. About half of the carbon was free CO₂.", "check_against_measurements": "This method missed its check: for six elements, differences between mean shifts were 0.32 V off, where 0.25 was allowed and predicting no change gives 0.44. That supports a large change's direction, and not its size. The other quantities are unchecked. No measured shift was compared for C. Measured with Dy alone, in other stacks: about −0.25 V from a 1 nm cap, of which an unknown share reached the interface (Van Elshocht et al., Journal of Vacuum Science and Technology B 27, 209, 2009).", "limits": "There is no silicon channel, gate metal or fixed charge, and the layer was put at the interface by hand. The potentials have no explicit long-range electrostatics. PET-MAD's energies favour large dipoles more than r²SCAN's do, so it probably exaggerates differences between layers. The slab's free faces can set its gap. The melt's height is fixed by an assumed volume for each oxide, which the added thickness mostly repeats.", "note": "This is one small glass. Its step scatters from glass to glass by 0.6 to 1.2 V, depending on the layer, so only the mean of many is a prediction. A state's shares are as our DFT code divides it among the atoms, and another division would give other shares.", "caution": "Some of these results are doubtful; see the notes after them.", "zero_of_the_shifts": "The blank only adds HfO₂ to HfO₂, which should shift nothing, yet its vacuum step lies 0.26 ± 0.05 V from that of the stack with no layer, for an unknown cause. So the zero of these shifts is unsure by about that much, and those from the blank were mostly more negative than the measured ones.", "threshold_shift_of_all_cells_V": {"mean": -0.302, "standard_error": 0.087, "cells": 124, "mean_from_the_stack_with_no_layer": -0.033}, "r2SCAN": {"vacuum_step_hafnia_less_silica_eV": 0.13, "slab_gap_eV": 3.582, "highest_filled_state_shares": {"O": 0.96, "Si": 0.0, "Hf": 0.04, "Dy": 0.0, "C": 0.0}, "lowest_empty_state_shares": {"O": 0.44, "Si": 0.0, "Hf": 0.56, "Dy": 0.0, "C": 0.0}, "threshold_shift_V": -0.677, "largest_force_left_eV_per_angstrom": 0.115, "dopants": {"C": {"effective_coordination_number": 2.67, "oxygen_bond_angstrom": 1.246, "share_of_its_oxygens_on_Si": 0.27, "share_of_its_oxygens_on_Hf": 0.18}, "Dy": {"effective_coordination_number": 5.25, "oxygen_bond_angstrom": 2.245, "share_of_its_oxygens_on_Si": 0.32, "share_of_its_oxygens_on_Hf": 0.47}}, "Si_O_Si_bridges": 41, "oxygens_on_one_Si": 14, "O_O_bonds": 0}, "structure_from_the_learned_potentials": {"cell_angstrom": [10.5, 10.5, 30.0], "elements": "O O Si Si O O O O O Si O O O Si Si Si O O Si O Si O O Si O Si O Si O O O O O O O Si Si O Si O Si Si Si O O O Si Si O Si O O O O Si O O Si O O O O O O Si O O O O O Si O Hf O O O O Hf Hf Hf O O O O O Hf O Hf O Hf O O O O Hf Hf O O Hf O O O Hf Hf Hf O O O O Hf O O Hf O O Hf Hf O O O O O O O O Hf O Hf O O O O Hf O O O Hf Hf O Hf O O Hf O Dy O C C O O O O O Dy O O O O Dy O O O Dy O C C", "tags": "0101110001010011111010110011101101100000001000010100000110111011010100112212122211112121211122221212111212221122211211221221111211121221222112121111111111111111111111", "positions_angstrom": [[4.548, 9.423, 6.43], [9.85, 3.469, 9.513], [1.286, 8.733, 9.039], [0.68, 2.606, 9.935], [2.461, 1.834, 14.773], [3.398, 1.277, 10.802], [8.358, 1.677, 8.6], [8.595, 7.397, 7.893], [8.01, 4.345, 7.705], [4.515, 5.432, 10.219], [7.079, 8.586, 5.94], [0.736, 1.464, 11.093], [4.397, 6.359, 8.816], [4.321, 5.8, 7.32], [3.045, 0.455, 14.162], [2.018, 0.456, 11.242], [8.557, 6.202, 10.074], [10.165, 6.658, 14.27], [9.763, 5.561, 13.113], [0.946, 1.65, 8.582], [9.35, 7.38, 9.307], [2.76, 8.645, 8.351], [5.902, 1.44, 9.846], [3.071, 9.117, 16.637], [8.089, 6.135, 5.714], [7.242, 4.876, 6.36], [4.254, 10.044, 17.25], [4.417, 2.171, 9.89], [2.249, 0.025, 12.778], [6.336, 0.711, 5.458], [4.625, 0.486, 13.893], [2.526, 9.834, 15.284], [6.229, 2.314, 7.497], [10.239, 8.722, 15.938], [3.137, 5.833, 10.993], [0.662, 1.818, 6.971], [0.393, 9.435, 6.364], [3.767, 2.085, 8.432], [6.037, 2.273, 5.9], [2.039, 2.406, 6.395], [8.977, 3.139, 8.169], [6.831, 1.205, 8.498], [8.962, 3.159, 14.934], [0.237, 0.528, 6.065], [6.647, 10.227, 7.877], [4.456, 2.57, 5.759], [3.451, 2.866, 7.014], [7.449, 6.406, 11.241], [1.895, 8.942, 5.922], [1.928, 4.91, 11.71], [9.952, 2.892, 6.886], [6.951, 3.549, 5.388], [3.434, 4.455, 7.296], [9.718, 8.455, 5.771], [8.378, 7.651, 6.306], [3.572, 7.631, 16.342], [1.682, 3.753, 10.546], [3.227, 8.516, 6.777], [7.908, 2.17, 14.232], [0.429, 5.618, 11.959], [10.252, 2.421, 15.613], [3.613, 6.975, 6.45], [7.188, 8.058, 11.368], [5.95, 5.853, 10.964], [6.135, 9.835, 6.379], [4.611, 3.787, 10.176], [0.512, 7.299, 9.215], [8.242, 5.954, 12.568], [0.296, 9.447, 7.977], [5.799, 5.492, 6.754], [9.652, 7.246, 15.701], [1.598, 9.604, 10.384], [1.539, 0.036, 23.082], [5.373, 8.79, 22.603], [6.711, 7.038, 20.872], [0.17, 0.04, 24.555], [3.792, 9.026, 19.991], [9.376, 1.785, 24.183], [1.538, 7.036, 23.081], [9.376, 8.784, 24.185], [9.862, 6.317, 16.97], [6.713, 1.202, 18.045], [10.236, 9.018, 19.101], [0.969, 1.24, 17.811], [5.419, 7.039, 24.561], [0.906, 5.254, 20.216], [8.23, 0.035, 24.611], [3.625, 4.802, 17.858], [2.65, 1.786, 22.799], [1.823, 8.861, 19.97], [4.709, 5.346, 16.222], [2.95, 1.608, 19.548], [0.171, 7.038, 24.556], [8.23, 3.536, 24.61], [4.123, 8.784, 24.186], [6.787, 7.036, 23.087], [5.301, 1.326, 19.959], [0.123, 5.292, 22.598], [6.291, 5.146, 19.827], [7.898, 1.786, 22.799], [4.514, 3.927, 19.588], [2.05, 4.598, 16.296], [4.434, 1.248, 18.148], [1.538, 3.536, 23.082], [5.691, 8.867, 20.398], [8.23, 7.035, 24.612], [5.419, 0.038, 24.56], [7.899, 5.287, 22.798], [1.447, 7.139, 20.929], [4.069, 2.524, 20.914], [7.901, 8.785, 22.799], [5.419, 3.538, 24.561], [4.122, 5.285, 24.187], [2.157, 5.672, 18.819], [9.58, 5.84, 19.761], [4.123, 1.784, 24.188], [10.486, 9.982, 17.425], [1.902, 9.124, 17.815], [0.124, 8.79, 22.599], [5.372, 5.29, 22.604], [6.765, 0.319, 16.041], [0.17, 3.537, 24.554], [2.978, 3.537, 24.61], [6.052, 8.25, 14.902], [6.632, 8.636, 18.674], [7.415, 1.841, 20.056], [7.55, 3.643, 18.95], [6.788, 0.035, 23.088], [6.516, 3.409, 21.08], [0.186, 3.683, 18.798], [1.369, 0.066, 20.863], [2.978, 0.035, 24.61], [1.58, 2.66, 16.284], [0.123, 1.791, 22.597], [2.652, 8.786, 22.795], [6.951, 10.375, 20.948], [9.375, 5.286, 24.184], [6.787, 3.536, 23.087], [5.372, 1.791, 22.603], [0.759, 1.898, 19.831], [7.94, 7.395, 15.622], [2.977, 7.036, 24.609], [9.017, 4.694, 17.942], [2.65, 5.286, 22.797], [5.818, 7.178, 17.034], [7.972, 9.025, 14.07], [3.912, 8.184, 12.293], [8.002, 9.058, 11.064], [8.987, 8.788, 10.199], [8.585, 0.258, 17.325], [4.92, 6.176, 18.77], [3.576, 2.752, 17.247], [2.514, 4.64, 13.17], [6.772, 0.462, 13.795], [4.335, 8.696, 11.357], [1.745, 3.443, 20.954], [8.378, 4.057, 16.158], [9.622, 4.116, 13.763], [8.525, 7.689, 19.525], [7.456, 6.079, 18.329], [7.83, 10.168, 11.536], [3.502, 7.669, 13.256], [3.092, 5.84, 14.885], [9.335, 1.515, 19.985], [7.37, 0.58, 17.091], [7.304, 8.268, 14.799]]}, "structure_after_r2SCAN": {"cell_angstrom": [10.5, 10.5, 30.0], "elements": "O O Si Si O O O O O Si O O O Si Si Si O O Si O Si O O Si O Si O Si O O O O O O O Si Si O Si O Si Si Si O O O Si Si O Si O O O O Si O O Si O O O O O O Si O O O O O Si O Hf O O O O Hf Hf Hf O O O O O Hf O Hf O Hf O O O O Hf Hf O O Hf O O O Hf Hf Hf O O O O Hf O O Hf O O Hf Hf O O O O O O O O Hf O Hf O O O O Hf O O O Hf Hf O Hf O O Hf O Dy O C C O O O O O Dy O O O O Dy O O O Dy O C C", "tags": "0101110001010011111010110011101101100000001000010100000110111011010100112212122211112121211122221212111212221122211211221221111211121221222112121111111111111111111111", "positions_angstrom": [[4.548, 9.423, 6.43], [9.84, 3.455, 9.516], [1.286, 8.733, 9.039], [0.673, 2.586, 9.915], [2.844, 1.592, 14.629], [3.393, 1.263, 10.795], [8.358, 1.677, 8.6], [8.595, 7.397, 7.893], [8.01, 4.345, 7.705], [4.537, 5.396, 10.195], [7.079, 8.586, 5.94], [0.746, 1.479, 11.101], [4.397, 6.359, 8.816], [4.321, 5.8, 7.32], [3.169, 0.143, 14.017], [2.01, 0.444, 11.219], [8.592, 6.105, 10.022], [10.225, 6.07, 14.304], [9.805, 5.204, 12.983], [0.946, 1.65, 8.582], [9.367, 7.311, 9.292], [2.76, 8.645, 8.351], [5.896, 1.418, 9.836], [3.164, 8.747, 16.397], [8.089, 6.135, 5.714], [7.242, 4.876, 6.36], [4.376, 9.631, 16.994], [4.416, 2.149, 9.889], [2.231, -0.118, 12.697], [6.336, 0.711, 5.458], [4.71, -0.049, 13.651], [2.551, 9.565, 15.126], [6.229, 2.314, 7.497], [10.347, 8.304, 15.686], [3.152, 5.781, 10.952], [0.662, 1.818, 6.971], [0.393, 9.435, 6.364], [3.767, 2.085, 8.432], [6.037, 2.273, 5.9], [2.039, 2.406, 6.395], [8.977, 3.139, 8.169], [6.831, 1.205, 8.498], [9.21, 2.651, 14.573], [0.237, 0.528, 6.065], [6.647, 10.227, 7.877], [4.456, 2.57, 5.759], [3.451, 2.866, 7.014], [7.498, 6.262, 11.21], [1.895, 8.942, 5.922], [1.967, 4.787, 11.592], [9.952, 2.892, 6.886], [6.951, 3.549, 5.388], [3.434, 4.455, 7.296], [9.718, 8.455, 5.771], [8.378, 7.651, 6.306], [3.647, 7.271, 16.043], [1.749, 3.716, 10.359], [3.227, 8.516, 6.777], [8.034, 1.706, 14.032], [0.472, 5.47, 11.858], [10.542, 1.856, 15.063], [3.613, 6.975, 6.45], [7.232, 7.912, 11.334], [5.983, 5.765, 10.931], [6.135, 9.835, 6.379], [4.634, 3.757, 10.156], [0.512, 7.299, 9.215], [8.293, 5.728, 12.502], [0.296, 9.447, 7.977], [5.799, 5.492, 6.754], [9.675, 6.856, 15.617], [1.565, 9.619, 10.35], [1.682, -0.437, 22.77], [5.516, 8.317, 22.29], [6.861, 6.563, 20.544], [0.313, -0.433, 24.242], [3.905, 8.552, 19.701], [9.518, 1.313, 23.87], [1.681, 6.563, 22.768], [9.518, 8.311, 23.872], [9.764, 6.105, 17.024], [6.813, 0.694, 17.747], [10.356, 8.582, 18.807], [1.088, 0.838, 17.539], [5.562, 6.566, 24.249], [0.918, 4.787, 19.992], [8.373, -0.437, 24.298], [3.674, 4.405, 17.701], [2.793, 1.313, 22.486], [1.926, 8.381, 19.696], [4.736, 4.925, 16.03], [3.069, 1.107, 19.32], [0.314, 6.566, 24.243], [8.373, 3.064, 24.297], [4.266, 8.312, 23.874], [6.93, 6.563, 22.775], [5.436, 0.966, 19.659], [0.266, 4.819, 22.285], [6.378, 4.704, 19.568], [8.041, 1.313, 22.486], [4.575, 3.534, 19.419], [2.07, 4.201, 16.095], [4.534, 0.835, 17.9], [1.681, 3.063, 22.769], [5.814, 8.36, 20.092], [8.373, 6.562, 24.299], [5.562, -0.435, 24.247], [8.042, 4.814, 22.486], [1.537, 6.658, 20.639], [4.163, 2.06, 20.666], [8.044, 8.312, 22.486], [5.562, 3.065, 24.249], [4.265, 4.812, 23.875], [2.156, 5.242, 18.572], [9.551, 5.29, 19.576], [4.266, 1.312, 23.876], [10.614, 9.583, 17.166], [2.017, 8.702, 17.572], [0.267, 8.317, 22.286], [5.515, 4.818, 22.291], [6.853, -0.281, 15.784], [0.313, 3.064, 24.241], [3.121, 3.064, 24.297], [6.11, 7.666, 14.519], [6.74, 8.154, 18.347], [7.542, 1.359, 19.771], [7.612, 3.112, 18.586], [6.931, -0.438, 22.775], [6.729, 2.972, 20.771], [0.249, 3.214, 18.562], [1.485, -0.409, 20.569], [3.121, -0.437, 24.297], [1.707, 2.256, 16.052], [0.266, 1.318, 22.284], [2.795, 8.313, 22.482], [7.024, 9.907, 20.628], [9.518, 4.813, 23.871], [6.93, 3.064, 22.775], [5.515, 1.318, 22.291], [0.869, 1.419, 19.602], [7.983, 7.0, 15.443], [3.12, 6.563, 24.296], [9.081, 4.175, 17.729], [2.793, 4.813, 22.484], [5.868, 6.731, 16.774], [8.042, 8.564, 13.824], [3.851, 7.985, 12.25], [8.004, 8.923, 11.007], [9.004, 8.695, 10.177], [8.695, -0.214, 17.027], [4.968, 5.787, 18.563], [3.644, 2.375, 17.101], [2.56, 4.333, 12.988], [6.853, 0.022, 13.6], [4.315, 8.489, 11.323], [1.846, 2.986, 20.656], [8.825, 3.582, 15.856], [9.67, 3.654, 13.331], [8.663, 7.17, 19.011], [7.442, 5.526, 17.996], [7.786, 10.043, 11.44], [3.382, 7.459, 13.18], [3.127, 5.47, 14.744], [9.452, 0.973, 19.641], [7.464, 0.05, 16.816], [7.359, 7.784, 14.518]]}, "notes_on_the_results": {"known_limit": "Where our DFT code holds a lanthanide's 4f shell in the core, it uses pslibrary's PAW files with an added f projector. That projector was set by agreement with VASP, so a repeat in VASP isn't wholly independent. "}, "run_times": ["melt and quench of 2 cells with the learned potential PET-MAD, 64 runs (166 atoms): 3,417 to 6,874 s each on 4 vCPUs (AMD EPYC, Intel Xeon).", "r²SCAN relaxation in our DFT code, 124 runs (166 atoms): 164 to 922 s each on 16 vCPUs (AMD EPYC, Intel Xeon).", "HSE06 single point in our DFT code, 4 runs (166 atoms): 474 to 797 s each on 16 vCPUs (AMD EPYC, Intel Xeon)."]}